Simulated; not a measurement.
{"formula": "Ca2Mg5Si8O22F2", "space_group": "C2/m", "property": "surface energy and band edges", "of": {"face": "(1 0 0)", "termination": "2 O, with 5 O at 0.19 Å, 4 Si at 0.75 Å and 4 O at 2.37 Å beneath it as cut"}, "method": {"name": "r²SCAN on a slab, with HSE06 for the band edges that are marked so", "program": "dft", "known_error": "In our tests on ten faces, ionisation energies were on average 0.4 eV off in HSE06 and 0.8 in r²SCAN, and up to 1.1 and 1.7 too low (MgO), and seven faces' affinities 0.3 and 0.4 eV off on average, and up to 0.9 and 1.2; the surface energy is untested."}, "notes": ["The band edges are the crystal's own, and leave out the face's states in the gap.", "The cut isn't flat, but goes round some atoms.", "The cut breaks 12.7 Ca–O (2.32 to 2.74 Å) and 4.2 Mg–O (2.01 Å) bonds per nm², for the two new faces together.", "The slab is bare and stoichiometric. A learned potential (PET-OMat) chose its cut and starting positions, from which r²SCAN relaxed it, with its middle held. A reconstruction may have been missed.", "The remaining notes are on the crystal's structure and ground state.", "The gap in r²SCAN is typically 20 to 30% too narrow, by our tests."], "caution": "Some of these results are doubtful; see the notes after them.", "values": {"surface_energy_J_per_m2": 0.98, "ionisation_energy_eV": 9.47, "electron_affinity_eV": 3.5, "ionisation_energy_hse06_eV": 10.35, "electron_affinity_hse06_eV": 3.29, "gap_at_face_eV": 4.14, "filled_surface_states_above_valence_top_eV": 1.66, "empty_surface_states_below_conduction_bottom_eV": 0.18, "tensile_surface_stress_averaged_over_directions_N_per_m": -0.4, "outer_atoms_move_out_from_slab_middle_A": {"O": -1.03}}, "structure": {"cell": {"a": 9.82, "b": 17.998, "c": 5.268, "beta": 104.65}, "sites": [["Ca", "4g", 0, 0.2779, 0], ["Mg", "2c", 0, 0, 0.5], ["Mg", "4g", 0, 0.0883, 0], ["Mg", "4h", 0, 0.1762, 0.5], ["Si", "8j", 0.2111, 0.3289, 0.6957], ["Si", "8j", 0.218, 0.4163, 0.2029], ["O", "4i", 0.3405, 0, 0.7926], ["O", "8j", 0.1124, 0.0848, 0.718], ["O", "8j", 0.1185, 0.1698, 0.2244], ["O", "8j", 0.1354, 0.2512, 0.7081], ["O", "8j", 0.1527, 0.3647, 0.3989], ["O", "8j", 0.1551, 0.3807, 0.9117], ["F", "4i", 0.1017, 0, 0.2121]], "relaxed_in": "r²SCAN", "starting_structure": "a measured one from the Crystallography Open Database", "slab": {"atoms": 195, "thickness_A": 23.8, "surface_cell": {"a": 5.27, "b": 18.0, "gamma": 90.0}}}, "ground_state": {"method": "r²SCAN", "program": "dft", "energy_above_hull_meV_per_atom": 0, "magnetic_order": "none"}, "notes_on_the_results": {"notes": ["Relaxing moves O atoms by up to 1.1 Å, so the values are of a face that has rearranged, and may no longer end as it was cut.", "The surface energy isn't converged with thickness: a thinner slab gives 1.09 J/m².", "The gap at the face isn't converged with thickness: a thinner slab's is at most 3.72 eV.", "The surface stress isn't converged with thickness: a thinner slab gives 0.3 N/m."]}, "run_times": {"this_property": ["The learned potential PET-OMat, first guess at the structure, which DFT may not use (39 atoms): 8 s on 4 vCPUs (Intel Xeon).", "The learned potential PET-OMat, screening and relaxations of candidate slabs, 4 runs: from 2.8 min (at most 128 atoms, 1 face) to 12 min (at most 128 atoms, 11 faces) on 16 vCPUs (AMD EPYC), summing to 27 min.", "r²SCAN relaxation in a fixed cell, 5 runs (cell with vacuum): from 35 s (78 atoms, 8 k-points, 5 steps) to 1.7 min (195 atoms, 4 k-points, 7 steps) on 16 vCPUs (AMD EPYC), summing to 4.6 min.", "r²SCAN single point, 9 runs: from 9 s (39 atoms, 36 k-points) to 2.2 min (195 atoms, 8 k-points, cell with vacuum) on 16 vCPUs (AMD EPYC), summing to 5.9 min.", "r²SCAN single point (39 atoms, 24 k-points): 15 s on 4 vCPUs (AMD EPYC).", "r²SCAN single point with band energies, 2 runs (cell with vacuum): 1.8 min (117 atoms, 12 k-points, bands at 22 k-points) and 5.8 min (195 atoms, 8 k-points, bands at 18 k-points) on 16 vCPUs (AMD EPYC).", "r²SCAN single point with band energies, 2 runs (39 atoms, bands at 1 k-point): 19 s (16 k-points) and 20 s (20 k-points) on 4 vCPUs (AMD EPYC).", "HSE06 single point (39 atoms, 16 k-points): 25 s on 16 vCPUs (AMD EPYC).", "HSE06 single point, 2 runs (cell with vacuum): 1.9 min (78 atoms, 6 k-points) and 2.6 min (117 atoms, 3 k-points) on 16 vCPUs (AMD EPYC).", "Together these used 13 vCPU-hours.", "These runs were for 3 cuts of its faces together."]}}